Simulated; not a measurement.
{"film": "amorphous In–Ga–Zn oxide (In:Ga:Zn = 1:2:1)", "defect": "an oxygen vacancy", "method": "Plane-wave PAW DFT in VASP 6.6.1, with the potentials In_d, Ga_d_GW, Zn, O and H, at 450 eV, in a periodic amorphous cell of about 72 metal atoms, made self-consistent at the one k-point (¼, ¼, ¼). Each run begins with a rough one in PBEsol, which in a charged cell gives a BRMIX warning, as it starts from neutral atoms. Every run is a single point at a structure that r²SCAN relaxed in our DFT code, in a cell that a learned potential had quenched. A defect's structure is a minimum from a search about one site. It needn't be the lowest there, nor its charge the stable one. The cell has one defect for about 100 O, and a uniform background cancels any charge. Its O are matched to the perfect film's by the least movement, which also names any vacant site, and a distance from the defect is from the nearest of that site and its H. r²SCAN and LAK are meta-GGAs, and HSE06 is a screened hybrid. A hyperfine coupling, as ESR or ENDOR sees it, is between the cell's one unpaired electron and a nucleus, with the atoms at rest, scalar relativity and no spin–orbit coupling. It has an isotropic (Fermi contact) part and a dipolar one, and its principal values include both. The core's polarisation is included for O, and left out for the metals. The nuclear g-factors are 5.586 for ¹H, −0.758 for ¹⁷O, 1.231 for ¹¹⁵In, 1.344 for ⁶⁹Ga and 0.350 for ⁶⁷Zn, from PySCF's table. An atom's spin is that within its own sphere, so the atoms' spins add up to less than one, and H's small sphere holds only about 37% of a neutral H atom's. The spread is the share of the atoms over which the spin lies, by the participation ratio of their spins' sizes. The pattern's standard deviation is that in field of all the ESR lines together, resolved splittings included, from the couplings of all the cell's In, Ga and H, taken as those isotopes, over all directions, at a g of 2 and in a much greater field. It isn't one line's width, and where one nucleus gives most of it, ESR may see separate lines. In, Ga and Zn count as bonded to O within 2.65, 2.35 and 2.5 Å, and to H within 2.45, 2.2 and 2.25, and H to O within 1.3.", "film's_making": "The film is modelled by 8 cubic, periodic and stoichiometric cells of 171 atoms, with no surface and no hydrogen of their own. A learned potential cooled each from a melt, at 10 K/ps from 1,900 to 700 K, at no pressure. r²SCAN relaxed the cells to zero pressure, though a cube keeps a shear stress of about 1 GPa, and aged them: it put a vacancy (neutral, and +2) or a proton at each O, or a hydride beside each metal atom, relaxed, undid that and relaxed again, and kept any form that was over 0.04 eV lower with no O–O or metal–metal bond. A wider search can still find lower ones. A sputtered or ALD film isn't made so, and its structure may differ.", "known_errors": "Such a form is almost never the stable one, and many sites have none. Of about 2,100, 99% lay over the mean of the two neighbouring charges in HSE06, and a neutral H atom by 1.7 to 3.2 eV. In eight small radicals in r²SCAN, each element's largest principal values were on average within 3% of those of PySCF with all electrons. In another, whose spin lies in a p orbital of O, r²SCAN's isotropic part there was 50% too large, and HSE06's 4%. At a Zn with spin in its d shell, the core's term that is left out can exceed the isotropic coupling. In six defects' cells in r²SCAN, four k-points moved the largest isotropic coupling by at most 3%, though in three the gap closed, so a larger cell, which wasn't tried, might not hold the electron so. LAK's and HSE06's values are at r²SCAN's structure, and would differ at their own. No second code has repeated a film.", "lab_check": "Against the largest principal values at ten nuclei, of interstitial Zn in ZnSe, H in CaF₂, muonium in MgO and the radicals ZnH, GaO and InO, HSE06's median miss was 5%, with eight within 30%, which passes our bars of 15% and three quarters. r²SCAN's was 5%, and LAK's 6%. But the only Ga and In among them, in GaO and InO, were 46 and 68% too small in HSE06, 30 and 44% in r²SCAN, and 10 and 12% in LAK. We found no measured coupling of a vacancy, or in a film.", "series": "Hyperfine couplings: oxygen vacancies in amorphous In–Ga–Zn oxide (In:Ga:Zn = 1:2:1)", "cell": {"name": "cell 5, site 151", "atoms_with_no_defect": "In18 Ga36 Zn18 O99", "side_Å": 13.03, "film's_density_g/cm³": 5.66}, "charge": "+1", "metals_about_the_vacant_site_in_the_perfect_film": "InGa2", "atoms_within_4_Å_of_the_defect_or_described_below,_by_their_numbers_in_this_cell,_xyz_in_Å": "the vacant site: 0.00 0.00 0.00; Ga 44: -0.35 0.07 -1.71; In 17: 1.62 1.12 0.37; O 89: 0.00 0.95 2.12; Ga 51: -0.85 -0.65 2.12; O 119: -0.04 -2.32 -1.02; Zn 67: 1.12 -2.45 0.55; O 150: 2.52 -1.10 0.37; O 75: -2.17 -0.23 -1.76; O 120: -0.82 1.95 -2.08; O 112: 0.34 -1.94 2.30; O 139: 1.12 3.02 -0.27; O 117: -2.51 -1.14 1.73; O 73: 0.72 -0.03 -3.18; O 136: 2.83 0.77 -1.63; Ga 29: -2.71 1.71 -1.69; In 3: -3.52 -0.90 -0.23; Ga 18: 3.28 -1.01 -1.34; O 98: 3.26 0.99 1.64; Zn 69: -0.59 3.77 -0.96; Ga 50: -1.56 -3.46 -1.06; Ga 36: -0.56 2.28 3.31; In 14: 2.61 4.49 -0.24", "electrons": "one more than O²⁻, OH⁻, H⁻ and H₂ need", "spin's_spread": {"r²SCAN": 0.051, "LAK": 0.051, "HSE06": 0.045}, "atom_with_the_most_spin_in_its_sphere": {"r²SCAN": "Ga 44", "LAK": "Ga 44", "HSE06": "Ga 44"}, "nuclei,_which_are_any_H_and_the_atoms_with_the_most_spin_or_contact_density": [{"nucleus": "⁶⁹Ga of atom 44", "neighbours": "O at 1.81, 1.85 and 1.97 Å; nearest metal Ga at 2.87 Å", "from_the_defect_Å": 1.75, "in_the_perfect_film": "O at 1.81, 1.82, 1.85 and 1.95 Å; nearest metal Ga at 2.83 Å", "moved_from_there_Å": 0.12, "spin_in_s,_p_and_d": {"r²SCAN": "0.079 0.092 0.008", "LAK": "0.082 0.092 0.007", "HSE06": "0.081 0.094 0.010"}, "isotropic_coupling_MHz": {"r²SCAN": 1510, "LAK": 1569, "HSE06": 1525}, "principal_values_MHz": {"r²SCAN": [1449, 1452, 1630], "LAK": [1502, 1506, 1698], "HSE06": [1462, 1465, 1649]}}, {"nucleus": "¹¹⁵In of atom 17", "neighbours": "O at 2.07, 2.08, 2.36, 2.39 and 2.39 Å; nearest metal Ga at 3.05 Å", "from_the_defect_Å": 2.01, "in_the_perfect_film": "O at 2.05, 2.05, 2.10, 2.35 and 2.46 Å; nearest metal Ga at 3.15 Å", "moved_from_there_Å": 0.21, "spin_in_s,_p_and_d": {"r²SCAN": "0.041 0.040 0.011", "LAK": "0.041 0.043 0.010", "HSE06": "0.047 0.042 0.011"}, "isotropic_coupling_MHz": {"r²SCAN": 1204, "LAK": 1097, "HSE06": 1287}, "principal_values_MHz": {"r²SCAN": [1154, 1159, 1299], "LAK": [1045, 1049, 1198], "HSE06": [1234, 1236, 1390]}}, {"nucleus": "¹⁷O of atom 120", "neighbours_(and_how_many_O_each_metal_has)": "Ga at 1.94 Å (5 O), Ga at 1.97 Å (3 O), Zn at 1.99 Å (4 O), Zn at 2.15 Å (5 O)", "from_the_defect_Å": 2.97, "in_the_perfect_film": "Ga at 1.93 Å (5 O), Ga at 1.95 Å (4 O), Zn at 1.98 Å (4 O), Zn at 2.16 Å (5 O)", "moved_from_there_Å": 0.05, "spin_in_s,_p_and_d": {"r²SCAN": "0.004 0.049 0.000", "LAK": "0.004 0.051 0.000", "HSE06": "0.004 0.047 0.000"}, "isotropic_coupling_MHz": {"r²SCAN": -34.1, "LAK": -36.6, "HSE06": -33.5}, "principal_values_MHz": {"r²SCAN": [-24.2, -24.4, -53.7], "LAK": [-26.8, -27.2, -56.0], "HSE06": [-23.8, -24.0, -52.6]}}, {"nucleus": "¹⁷O of atom 139", "neighbours_(and_how_many_O_each_metal_has)": "Zn at 1.99 Å (5 O), In at 2.07 Å (5 O), In at 2.10 Å (6 O)", "from_the_defect_Å": 3.23, "in_the_perfect_film": "Zn at 1.98 Å (5 O), In at 2.05 Å (5 O), In at 2.10 Å (6 O)", "moved_from_there_Å": 0.08, "spin_in_s,_p_and_d": {"r²SCAN": "0.003 0.044 0.000", "LAK": "0.003 0.044 0.000", "HSE06": "0.003 0.043 0.000"}, "isotropic_coupling_MHz": {"r²SCAN": -26.1, "LAK": -26.7, "HSE06": -26.4}, "principal_values_MHz": {"r²SCAN": [-17.3, -17.6, -43.5], "LAK": [-18.5, -18.7, -43.0], "HSE06": [-17.7, -18.1, -43.3]}}, {"nucleus": "⁶⁹Ga of atom 36", "neighbours": "O at 1.87, 1.87, 1.88 and 1.93 Å; nearest metal Ga at 3.05 Å", "from_the_defect_Å": 4.06, "in_the_perfect_film": "O at 1.80, 1.88, 1.89 and 1.92 Å; nearest metal Ga at 3.04 Å", "moved_from_there_Å": 0.1, "spin_in_s,_p_and_d": {"r²SCAN": "0.003 0.003 0.001", "LAK": "0.003 0.003 0.001", "HSE06": "0.003 0.003 0.001"}, "isotropic_coupling_MHz": {"r²SCAN": 62.9, "LAK": 56.2, "HSE06": 54.9}, "principal_values_MHz": {"r²SCAN": [60.7, 61.0, 66.9], "LAK": [53.9, 54.1, 60.6], "HSE06": [52.8, 53.0, 58.9]}}, {"nucleus": "¹¹⁵In of atom 14", "neighbours": "O at 2.10, 2.16, 2.16, 2.16, 2.27 and 2.28 Å; nearest metal Ga at 3.26 Å", "from_the_defect_Å": 5.2, "in_the_perfect_film": "O at 2.10, 2.14, 2.15, 2.17, 2.26 and 2.32 Å; nearest metal Ga at 3.22 Å", "moved_from_there_Å": 0.07, "spin_in_s,_p_and_d": {"r²SCAN": "0.002 0.002 0.001", "LAK": "0.002 0.002 0.001", "HSE06": "0.002 0.002 0.001"}, "isotropic_coupling_MHz": {"r²SCAN": 45.0, "LAK": 39.9, "HSE06": 41.5}, "principal_values_MHz": {"r²SCAN": [42.4, 42.8, 50.0], "LAK": [37.2, 37.5, 44.9], "HSE06": [38.9, 39.2, 46.3]}}], "ESR_pattern's_standard_deviation_mT": {"whole": {"r²SCAN": 137.9, "LAK": 129.2, "HSE06": 145.8}, "without_the_nucleus_that_adds_most": {"r²SCAN": 60.7, "LAK": 63.0, "HSE06": 61.3}}, "run_times": ["r²SCAN single point with spin, and hyperfine couplings, in VASP (170 atoms): 2,847 s on 16 vCPUs (AMD EPYC).", "LAK single point with spin, and hyperfine couplings, in VASP (170 atoms): 2,329 s on 16 vCPUs (AMD EPYC).", "HSE06 single point with spin, and hyperfine couplings, in VASP (170 atoms): 5,295 s on 32 vCPUs (AMD EPYC)."]}